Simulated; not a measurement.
{"formula": "SnBiAs2", "space_group": "R3m", "property": "Bader charges", "method": {"name": "r²SCAN+rVV10, with Bader's analysis of the density", "program": "our DFT code", "known_error": "In our tests on over 100 crystals, our DFT code's and VASP's mean charges of an element differed by 0.01 e in the median, and by about 0.3 e at most, in perchlorates, where our DFT code's match a calculation with all the electrons."}, "notes": ["Sites are numbered by element in the order of the structure's list, and are given only where an element's atoms differ by 0.05 e or more.", "A Bader charge is not an oxidation state: in a salt it's usually smaller, and in an alloy it also counts how the atoms share the space.", "Our own script averages the atoms' charges, and gives any maximum of the density on a bond between two like atoms of a non-metal or metalloid to those atoms.", "Electrons between the atoms, as in an electride, count as an atom's unless the density has a maximum there.", "The values leave out spin–orbit coupling."], "structure": {"cell": {"a": 4.009, "c": 23.02}, "sites": [["Sn", "3a", 0, 0, 0], ["Bi", "3a", 0, 0, 0.167], ["As", "3a", 0, 0, 0.5693], ["As", "3a", 0, 0, 0.7288]], "relaxed_in": "r²SCAN+rVV10", "starting_structure": "a calculated one from the Alexandria database"}, "values": {"mean_charges_e": {"Sn": 0.65, "Bi": 0.55, "As": -0.6}, "charges_of_unlike_sites_e": {"As1": -0.52, "As2": -0.68}, "mean_basin_volumes_Å3": {"Sn": 24.5, "Bi": 28.0, "As": 27.2}}, "ground_state": {"method": "r²SCAN+rVV10", "program": "our DFT code", "energy_above_hull_meV_per_atom": 117, "magnetic_order": "none"}, "run_times": {"this_property": ["Our DFT code, r²SCAN+rVV10 single point with Bader charges (4 atoms, 2,646 k-points): 10 s on 16 vCPUs (Intel Xeon)."]}}